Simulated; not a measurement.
{"material": "amorphous SiO₂/largely crystalline HfO₂ with an oxide layer of 75% Sn and 25% La", "family": "dipole layers between amorphous silica and largely crystalline hafnia", "design": {"dopant": "Sn", "codopant": "La", "share": 25}, "added_cations_1e14_per_cm2": {"La": 1.81, "Sn": 5.44}, "method": "Learned potentials made this structure. NEP89 quenched the two films, and PET-MAD relaxed them, and then, with every mass set to 25 u, melted the middle of the stack at 5000 K, held it at 3200 K for 4.5 ps, cooled it to 1400 K in 9 ps and then to 100 K, and relaxed it. r²SCAN at 500 eV (PAW, Γ point, dipole correction) then relaxed it for up to 12 steps, towards 0.12 eV/Å. Atoms tagged 0 stayed where the potentials put them, and those tagged 2 moved as one body. The undoped stacks' and crystalline oxides' values were calculated beforehand in the DFT code, with the same PAW files. A threshold shift is the vacuum step of a blank, which is the same stack with a layer of HfO₂, less this stack's.", "check_against_measurements": "This method missed its check: for six elements, differences between mean shifts were 0.32 V off, where 0.25 was allowed and predicting no change gives 0.44. That supports a large change's direction, and not its size. The other quantities are unchecked. No measured shift was compared for Sn.", "limits": "There is no silicon channel, gate metal or fixed charge, and the layer was put at the interface by hand. The potentials have no explicit long-range electrostatics. PET-MAD's energies favour large dipoles more than r²SCAN's do, so it probably exaggerates differences between layers. The slab's free faces can set its gap. The melt's height is fixed by an assumed volume for each oxide, which the added thickness mostly repeats.", "note": "This is one small glass. Its step scatters from glass to glass by 0.6 to 1.2 V, depending on the layer, so only the mean of many is a prediction. A state's shares are as the DFT code divides it among the atoms, and another division would give other shares.", "zero_of_the_shifts": "The blank only adds HfO₂ to HfO₂, which should shift nothing, yet its vacuum step lies 0.26 ± 0.05 V from that of the stack with no layer, for an unknown cause. So the zero of these shifts is unsure by about that much, and those from the blank were mostly more negative than the measured ones. This layer's mean shift is negative from the blank and positive from the stack with no layer, so the calculation doesn't show which way it moves a threshold.", "threshold_shift_of_all_cells_V": {"mean": -0.218, "standard_error": 0.074, "cells": 124, "mean_from_the_stack_with_no_layer": 0.048}, "r2SCAN": {"vacuum_step_hafnia_less_silica_eV": -2.452, "slab_gap_eV": 2.194, "highest_filled_state_shares": {"O": 0.96, "Si": 0.03, "Hf": 0.0, "Sn": 0.01, "La": 0.0}, "lowest_empty_state_shares": {"O": 0.56, "Si": 0.03, "Hf": 0.02, "Sn": 0.39, "La": 0.01}, "threshold_shift_V": 1.536, "largest_force_left_eV_per_angstrom": 0.09, "dopants": {"La": {"effective_coordination_number": 3.65, "oxygen_bond_angstrom": 2.317, "share_of_its_oxygens_on_Si": 0.7, "share_of_its_oxygens_on_Hf": 0.2}, "Sn": {"effective_coordination_number": 4.54, "oxygen_bond_angstrom": 2.011, "share_of_its_oxygens_on_Si": 0.57, "share_of_its_oxygens_on_Hf": 0.3}}, "Si_O_Si_bridges": 39, "oxygens_on_one_Si": 18, "O_O_bonds": 0}, "structure_from_the_learned_potentials": {"cell_angstrom": [10.5, 10.5, 30.0], "elements": "O O O O O O O O O O Si O O Si O Si O Si Si Si O O Si O Si Si O O O O O O O O O Si Si Si Si O O O O Si Si Si Si O O O O O O Si O Si Si Si O Si Si O O O Si O O O O O O O O O Hf O O Hf O O O O Hf Hf O Hf Hf O O O O O O O Hf Hf Hf O O O Hf O O O O Hf O O O O O Hf Hf O O O O Hf O O O Hf Hf O O Hf Hf O O O Hf O Hf O O Hf Hf O Hf O Hf O O O O O O O O O Sn Sn O O Sn O O Sn Sn Sn O O O O La La O", "tags": "11111101011001100110110011000111111010000000110010101101010001010100000021221212222211112112111112211221111222121222221121212211222221111121221111111111111111111111111", "positions_angstrom": [[2.957, 2.042, 13.773], [6.137, 4.806, 16.138], [9.6, 10.037, 11.091], [1.382, 0.501, 10.164], [9.863, 4.866, 11.198], [9.392, 3.144, 13.233], [4.453, 9.65, 6.995], [8.013, 0.692, 13.228], [8.537, 1.467, 6.547], [8.207, 6.92, 11.13], [4.346, 5.692, 12.24], [7.376, 3.233, 5.234], [0.946, 4.693, 7.236], [3.927, 2.572, 12.562], [5.85, 0.055, 10.791], [6.876, 3.673, 9.157], [5.668, 2.308, 6.759], [6.758, 7.394, 11.818], [1.742, 2.054, 10.487], [7.638, 4.477, 6.275], [7.472, 4.709, 10.202], [6.98, 2.126, 9.627], [7.037, 1.801, 6.019], [3.736, 7.984, 9.054], [1.715, 3.054, 17.091], [10.433, 10.303, 9.776], [4.227, 7.091, 6.648], [0.634, 2.072, 6.827], [2.06, 8.692, 7.129], [0.591, 7.43, 12.526], [5.879, 6.219, 12.574], [4.14, 4.175, 12.673], [5.744, 7.937, 10.7], [0.737, 2.651, 11.592], [1.04, 4.833, 13.134], [10.15, 5.696, 7.259], [1.525, 6.392, 13.285], [1.544, 3.213, 7.565], [5.978, 0.838, 9.406], [6.539, 0.26, 5.642], [0.088, 8.867, 8.961], [5.784, 6.479, 8.624], [7.687, 3.846, 7.773], [4.573, 2.698, 7.885], [6.21, 6.439, 15.852], [4.807, 7.04, 9.763], [0.469, 8.68, 7.379], [9.09, 5.178, 6.134], [4.135, 5.867, 10.634], [5.279, 3.87, 8.799], [7.671, 6.803, 15.17], [10.352, 9.984, 6.603], [3.222, 2.215, 11.134], [8.953, 1.77, 14.026], [9.738, 0.863, 8.734], [0.005, 3.881, 12.308], [5.798, 6.813, 7.017], [8.817, 5.623, 10.259], [4.536, 1.378, 8.841], [9.944, 0.983, 7.133], [3.575, 8.362, 7.465], [6.552, 7.136, 17.32], [6.461, 5.6, 6.188], [10.306, 0.779, 14.262], [6.073, 9.755, 6.858], [7.106, 8.68, 12.749], [9.519, 5.755, 8.753], [6.605, 8.215, 6.706], [3.15, 3.108, 7.224], [6.627, 10.364, 8.274], [1.504, 2.949, 9.153], [10.481, 7.232, 6.862], [4.683, 1.373, 22.949], [2.811, 8.038, 20.819], [1.181, 8.094, 24.338], [1.178, 9.348, 22.755], [9.74, 9.032, 15.83], [6.429, 5.51, 23.238], [8.153, 5.201, 19.165], [1.183, 6.622, 22.951], [6.429, 4.135, 24.708], [8.177, 9.35, 22.756], [9.93, 5.511, 23.238], [4.682, 2.842, 24.34], [9.874, 10.5, 21.058], [1.266, 3.902, 20.589], [9.776, 1.143, 19.253], [10.023, 2.752, 20.492], [8.18, 6.625, 22.948], [4.901, 7.046, 15.153], [6.412, 2.681, 20.891], [1.183, 4.097, 22.758], [2.959, 4.065, 16.862], [6.408, 10.488, 21.122], [2.735, 6.711, 19.213], [1.094, 9.14, 20.646], [2.975, 1.189, 19.509], [2.932, 1.695, 24.766], [2.93, 4.136, 24.717], [4.669, 10.442, 19.185], [8.185, 3.835, 20.618], [9.926, 1.696, 24.766], [2.932, 6.946, 24.766], [6.38, 5.236, 21.07], [8.349, 7.848, 18.9], [6.48, 6.55, 19.348], [9.999, 1.089, 17.327], [6.43, 9.386, 24.714], [8.181, 1.378, 22.94], [4.68, 6.625, 22.947], [2.952, 10.494, 21.131], [9.928, 0.26, 23.239], [4.709, 3.912, 20.621], [6.429, 6.944, 24.765], [9.93, 6.946, 24.764], [4.686, 9.349, 22.753], [4.677, 4.098, 22.757], [2.93, 0.26, 23.238], [1.173, 5.286, 19.16], [6.555, 7.974, 20.826], [1.179, 1.373, 22.955], [4.666, 9.009, 20.676], [4.682, 8.094, 24.338], [9.88, 7.936, 20.938], [2.931, 9.387, 24.707], [8.18, 2.844, 24.334], [6.39, 1.204, 19.514], [2.14, 1.522, 16.482], [8.18, 4.102, 22.752], [6.435, 1.693, 24.763], [8.179, 8.095, 24.339], [9.929, 4.138, 24.71], [6.433, 0.258, 23.238], [3.046, 5.231, 20.945], [0.381, 3.607, 16.481], [9.971, 6.474, 19.398], [8.224, 9.1, 20.657], [1.202, 0.14, 19.233], [1.18, 2.846, 24.343], [3.066, 7.202, 17.382], [2.931, 5.508, 23.243], [9.925, 9.387, 24.711], [9.719, 6.178, 17.333], [5.09, 4.936, 18.813], [5.059, 1.895, 16.318], [8.255, 2.284, 15.36], [9.937, 5.19, 21.088], [4.678, 7.436, 19.401], [1.552, 6.814, 14.872], [1.009, 7.833, 19.059], [3.778, 0.908, 15.143], [8.621, 7.683, 16.769], [2.964, 2.672, 20.88], [4.693, 2.46, 18.96], [6.164, 0.113, 12.73], [2.41, 9.712, 15.508], [8.059, 10.494, 19.158], [4.833, 3.669, 17.187], [3.102, 7.745, 15.555], [0.545, 0.138, 15.994], [4.908, 10.044, 14.23], [3.146, 6.552, 12.935], [8.005, 2.505, 18.908], [5.382, 1.941, 12.784], [9.533, 9.007, 12.994], [8.719, 3.873, 16.791], [1.634, 2.697, 18.728]]}, "structure_after_r2SCAN": {"cell_angstrom": [10.5, 10.5, 30.0], "elements": "O O O O O O O O O O Si O O Si O Si O Si Si Si O O Si O Si Si O O O O O O O O O Si Si Si Si O O O O Si Si Si Si O O O O O O Si O Si Si Si O Si Si O O O Si O O O O O O O O O Hf O O Hf O O O O Hf Hf O Hf Hf O O O O O O O Hf Hf Hf O O O Hf O O O O Hf O O O O O Hf Hf O O O O Hf O O O Hf Hf O O Hf Hf O O O Hf O Hf O O Hf Hf O Hf O Hf O O O O O O O O O Sn Sn O O Sn O O Sn Sn Sn O O O O La La O", "tags": "11111101011001100110110011000111111010000000110010101101010001010100000021221212222211112112111112211221111222121222221121212211222221111121221111111111111111111111111", "positions_angstrom": [[3.095, 2.035, 13.754], [6.392, 4.831, 16.051], [9.653, 10.056, 11.092], [1.42, 0.503, 10.14], [9.886, 4.851, 11.224], [9.527, 3.184, 13.339], [4.453, 9.65, 6.995], [8.141, 0.732, 13.233], [8.537, 1.467, 6.547], [8.267, 6.918, 11.109], [4.449, 5.703, 12.243], [7.376, 3.233, 5.234], [0.946, 4.693, 7.236], [4.021, 2.582, 12.517], [5.86, 0.044, 10.79], [6.876, 3.673, 9.157], [5.668, 2.308, 6.759], [6.829, 7.417, 11.778], [1.777, 2.054, 10.476], [7.638, 4.477, 6.275], [7.496, 4.693, 10.213], [6.974, 2.127, 9.636], [7.037, 1.801, 6.019], [3.736, 7.984, 9.054], [2.005, 3.026, 17.012], [10.463, 10.313, 9.758], [4.227, 7.091, 6.648], [0.634, 2.072, 6.827], [2.06, 8.692, 7.129], [0.734, 7.45, 12.578], [5.98, 6.233, 12.554], [4.24, 4.183, 12.659], [5.79, 7.949, 10.683], [0.78, 2.64, 11.603], [1.147, 4.845, 13.116], [10.15, 5.696, 7.259], [1.644, 6.39, 13.324], [1.544, 3.213, 7.565], [5.978, 0.838, 9.406], [6.539, 0.26, 5.642], [0.088, 8.867, 8.961], [5.784, 6.479, 8.624], [7.687, 3.846, 7.773], [4.573, 2.698, 7.885], [6.478, 6.463, 15.771], [4.825, 7.063, 9.76], [0.469, 8.68, 7.379], [9.09, 5.178, 6.134], [4.159, 5.905, 10.661], [5.279, 3.87, 8.799], [7.955, 6.783, 15.093], [10.352, 9.984, 6.603], [3.262, 2.235, 11.12], [9.116, 1.751, 14.052], [9.738, 0.863, 8.734], [0.088, 3.892, 12.318], [5.798, 6.813, 7.017], [8.846, 5.599, 10.257], [4.536, 1.378, 8.841], [9.944, 0.983, 7.133], [3.575, 8.362, 7.465], [6.867, 7.146, 17.241], [6.461, 5.6, 6.188], [10.485, 0.776, 14.204], [6.073, 9.755, 6.858], [7.194, 8.706, 12.704], [9.519, 5.755, 8.753], [6.605, 8.215, 6.706], [3.15, 3.108, 7.224], [6.627, 10.364, 8.274], [1.504, 2.949, 9.153], [10.481, 7.232, 6.862], [5.044, 1.385, 22.861], [3.174, 8.058, 20.739], [1.541, 8.106, 24.251], [1.539, 9.36, 22.668], [9.97, 9.028, 15.724], [6.79, 5.522, 23.15], [8.492, 5.223, 19.072], [1.544, 6.635, 22.863], [6.79, 4.147, 24.621], [8.537, 9.362, 22.668], [10.291, 5.524, 23.151], [5.043, 2.855, 24.252], [10.228, 10.518, 20.972], [1.62, 3.917, 20.5], [10.133, 1.166, 19.175], [10.389, 2.776, 20.43], [8.54, 6.638, 22.861], [5.173, 7.104, 15.102], [6.771, 2.704, 20.795], [1.544, 4.109, 22.671], [3.236, 4.052, 16.765], [6.763, 10.515, 21.028], [3.106, 6.726, 19.135], [1.456, 9.15, 20.56], [3.332, 1.2, 19.416], [3.293, 1.707, 24.678], [3.29, 4.148, 24.629], [5.032, 10.475, 19.09], [8.552, 3.858, 20.519], [10.286, 1.708, 24.678], [3.293, 6.959, 24.679], [6.723, 5.26, 20.979], [8.673, 7.869, 18.815], [6.812, 6.577, 19.279], [10.358, 0.992, 17.273], [6.79, 9.399, 24.626], [8.541, 1.39, 22.852], [5.041, 6.637, 22.859], [3.334, 10.516, 21.046], [10.288, 0.272, 23.152], [5.061, 3.93, 20.538], [6.79, 6.956, 24.678], [10.291, 6.958, 24.677], [5.047, 9.361, 22.666], [5.038, 4.11, 22.67], [3.29, 0.273, 23.151], [1.532, 5.305, 19.083], [6.908, 7.99, 20.761], [1.54, 1.385, 22.868], [5.025, 9.048, 20.586], [5.042, 8.106, 24.25], [10.227, 7.955, 20.841], [3.291, 9.399, 24.62], [8.541, 2.856, 24.247], [6.761, 1.234, 19.417], [2.427, 1.491, 16.426], [8.541, 4.114, 22.665], [6.796, 1.705, 24.675], [8.54, 8.107, 24.252], [10.289, 4.15, 24.622], [6.793, 0.27, 23.15], [3.408, 5.252, 20.873], [0.652, 3.562, 16.43], [10.331, 6.503, 19.296], [8.571, 9.122, 20.566], [1.575, 0.155, 19.18], [1.541, 2.858, 24.255], [3.401, 7.19, 17.292], [3.292, 5.52, 23.155], [10.286, 9.4, 24.623], [10.049, 6.23, 17.245], [5.379, 4.984, 18.73], [5.318, 1.935, 16.22], [8.48, 2.2, 15.445], [10.282, 5.216, 20.995], [5.034, 7.503, 19.299], [1.7, 6.768, 14.925], [1.377, 7.852, 18.978], [4.016, 0.942, 15.085], [8.898, 7.692, 16.686], [3.324, 2.69, 20.784], [5.055, 2.497, 18.866], [6.312, 0.148, 12.683], [2.643, 9.666, 15.422], [8.413, 10.517, 19.078], [5.112, 3.692, 17.102], [3.321, 7.694, 15.451], [0.816, 0.088, 15.87], [5.138, 10.073, 14.226], [3.287, 6.569, 13.017], [8.392, 2.533, 18.833], [5.487, 1.961, 12.739], [9.627, 8.992, 12.963], [9.007, 3.967, 16.631], [1.955, 2.699, 18.654]]}, "run_times": ["melt and quench of 2 cells with the learned potential PET-MAD, 64 runs (167 atoms): 2,199 to 6,487 s each on 4 vCPUs (AMD EPYC, Intel Xeon).", "r²SCAN relaxation, 127 runs (167 atoms): 126 to 1,233 s each on 16 vCPUs (AMD EPYC, Intel Xeon).", "HSE06 single point, 4 runs (167 atoms): 661 to 1,401 s each on 16 vCPUs (AMD EPYC, Intel Xeon)."]}